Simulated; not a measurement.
{"formula": "TlNiInBr6", "space_group": "P312", "property": "band gap", "method": {"name": "HSE06, without phonons or spin–orbit coupling, but for the values that name the coupling", "program": "dft", "known_error": "In our tests on 44 magnetic insulators of 3d metals, HSE06 missed the measured gap, mostly an edge of absorption, by 0.7 eV on average, and was usually too wide."}, "notes": ["Whether the gap is direct is judged in the zone of the magnetic cell, which is twice as large as the crystal's primitive cell and folds its bands.", "Excitations within a partly filled d shell can absorb light far below this gap.", "That is with the moments along c, and is only an estimate, since a magnet's band edges may be other states in the two methods.", "The remaining notes are on the crystal's structure and ground state.", "r²SCAN+U+rVV10 can choose the wrong magnetic order, or give one to a crystal that really has none."], "structure": {"cell": {"a": 6.767, "c": 7.184}, "sites": [["Tl", "1a", 0, 0, 0], ["Ni", "1d", "1/3", "2/3", 0.5], ["In", "1f", "2/3", "1/3", 0.5], ["Br", "6l", 0.0133, 0.3741, 0.7098]], "relaxed_in": "r²SCAN+U+rVV10 (U = 2.4 eV on Ni)", "starting_structure": "a calculated one from the Alexandria database"}, "values": {"band_gap_eV": 3.02, "gap_type": "indirect", "least_direct_gap_eV": 3.12, "band_gap_with_spin_orbit_eV": 2.95, "sizes_of_the_largest_moments_within_atomic_spheres_μB": {"Ni": 1.65}}, "ground_state": {"method": "r²SCAN+U+rVV10", "program": "dft", "energy_above_hull_meV_per_atom": 41, "band_gap_eV": 2.31, "band_gap_with_spin_orbit_eV": 2.24, "magnetic_order": "antiferromagnetic"}, "notes_on_the_results": {"notes": ["The gap with spin–orbit coupling is HSE06's, less the 0.07 eV that the coupling takes from the gap in r²SCAN+U+rVV10 on this structure."]}, "run_times": {"this_property": ["HSE06 single point with band energies (18 atoms, 18 k-points, bands at 7 k-points, spin-polarised): 1.7 min on 32 vCPUs (Intel Xeon)."]}}